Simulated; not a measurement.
{"formula": "Sr2GaTaO6", "space_group": "I4/m", "property": "doping limits", "method": {"name": "r²SCAN supercells of the charged native defects, at one k-point, corrected for their size, and set against HSE06's band edges", "program": "VASP 6.6.1, with our DFT code for the band edges and the permittivity, and pydefect 0.10.1 for the correction", "known_error": "Where two crystals' limits differed by 0.75 eV or more, the one with the lower value had reached the higher measured carrier density in 26 of 26 p-type pairs, mostly against three oxides, and 36 of 47 n-type ones, and in wide gaps the limits can be too hopeful by 0.7 eV or more."}, "notes": ["The limits are from vacancies of Sr, Ga, Ta and O; interstitial Sr, Ga, Ta and O; the antisites O on Sr, O on Ga, O on Ta, Sr on O, Ga on O, Ga on Sr, Ta on O, Ta on Sr, Ta on Ga, Sr on Ga, Sr on Ta and Ga on Ta. Net charges are in brackets, with any spin. With its electrons paired, each is taken at its usual charges, or, if it has none, at growing charges of both signs, up to one that is too great for it, and beyond 4 only as far as its ions' full charges lead. Unpaired electrons are tried where one of those states has a level for them. A listed state needn't be the defect's stable one anywhere in the gap, and at a high charge may include carriers that the host traps beside it. The supercell has 60 atoms, and its images lie 9.6 Å apart. There, at one mean-value k-point, away from Γ, VASP relaxed 145 defect structures with PBEsol, and then, with r²SCAN, each defect's best at each charge that it held. A relaxation stops, often at its first step in the second functional, once it is predicted to gain under 4 meV more in the first or 8 meV in the second, and that gain is counted. One that runs out of steps may have up to 50 meV left. The size correction (after Kumagai and Oba) uses a static permittivity of 25 to 27 by axis.", "A limit is the Fermi level at which the first of these native defects costs nothing, and says nothing of whether a dopant dissolves or is shallow.", "The remaining notes are on the crystal's structure and ground state.", "In a wide-gap oxide of Ti, V, Nb, Ta, Mo or W, the gap in r²SCAN is typically 0 to 15% below the measured edge of absorption, by our tests.", "With spin–orbit coupling a gap in r²SCAN is usually too narrow, so it needn't be nearer the real one than the gap without."], "structure": {"cell": {"a": 5.561, "c": 7.927}, "sites": [["Sr", "4d", 0, 0.5, 0.25], ["Ga", "2a", 0, 0, 0], ["Ta", "2b", 0, 0, 0.5], ["O", "4e", 0, 0, 0.2503], ["O", "8h", 0.2222, 0.2777, 0]], "relaxed_in": "r²SCAN", "starting_structure": "a measured one from the Crystallography Open Database"}, "values": {"host_band_gap_eV": 5.66, "p_type_limit_above_valence_band_eV": 1.59, "n_type_limit_below_conduction_band_eV": 1.44, "growth_for_these_limits": "the best for each doping"}, "ground_state": {"method": "r²SCAN", "program": "our DFT code", "energy_above_hull_meV_per_atom": 0, "magnetic_order": "none"}, "notes_on_the_results": {"notes": ["Aligned by the mean electrostatic potential, HSE06's valence-band top lies 0.76 eV below r²SCAN's, and its conduction-band bottom 0.32 eV above r²SCAN's, whose gap is 4.59 eV with the supercell's settings. These values leave out spin–orbit coupling, which narrows the ground state's gap by 0.11 eV. HSE06 can make a gap this wide too narrow, and both limits too hopeful. In our tests the limits were up to 0.7 eV too hopeful in main-group oxides and nitrides, and the gaps fell shortest in salts, while those of titanates and a tantalate were about right. The chemical potentials are bounded by the crystal's competing phases, calculated in our DFT code with r²SCAN at 0 K, and by O₂ at 1000 K and 1 bar, with free energies from CODATA and the NIST-JANAF tables. Any lower form of its own formula is ignored.", "p-type limit: 1.59 eV, counted from the valence-band top into the gap. With the Fermi level there, Ta on Ga (2+) costs nothing. This is in the growth that favours p-type doping most, with chemical potentials, counted from the elements at 0 K, of −4.94 eV for Sr, −4.01 eV for Ga, −10.01 eV for Ta and −1.10 eV for O, in equilibrium with O₂ gas at 1000 K and 1 bar, solid Sr₃Ga₄O₉ from the Materials Project and solid Sr₄GaTaO₈ (structure by analogy). The limit depends on how stable solid Sr₄GaTaO₈ really is, for which only a predicted structure was used.", "In that growth, with the Fermi level at the valence-band top, the formation energies, in the order in which the donors would pin it, are −3.19 eV for Ta on Ga (2+), −1.97 eV for the O vacancy (2+), −0.98 eV for Ga on O (5+), 0.22 eV for Ta on Sr (3+), 0.84 eV for interstitial Ga (3+), 1.34 eV for Sr on O (4+), 1.86 eV for interstitial Ta (5+), 2.82 eV for Ta on O (7+), 2.07 eV for Ga on O (4+, spin 1/2), 3.98 eV for Ta on O (6+, spin 1/2), 3.25 eV for Ga on O (3+), 5.47 eV for Ta on O (5+), 4.55 eV for interstitial Ta (4+, spin 1/2), 4.13 eV for interstitial Sr (3+, spin 1/2), 1.41 eV for Ta on Ga (+, spin 1/2), 1.52 eV for the O vacancy (+, spin 1/2), 5.36 eV for Sr on O (3+, spin 1/2), 3.87 eV for interstitial Sr (2+), 8.22 eV for Ta on O (4+, spin 1/2), 4.15 eV for Ta on Sr (2+, spin 1/2), 4.19 eV for interstitial Ga (2+, spin 1/2), 2.30 eV for Ga on Sr (+), 6.55 eV for Ga on O (2+, spin 1/2), 9.91 eV for O on Ta (3+), 11.25 eV for Ta on O (3+), 8.95 eV for Sr on O (2+), 6.55 eV for O on Ga (+), 14.39 eV for Ta on O (2+, spin 1/2), 7.42 eV for O on Ta (+, spin 1), 7.85 eV for interstitial Ga (+), 8.73 eV for interstitial Sr (+, spin 1/2), 9.64 eV for Ga on O (+), 13.18 eV for Sr on O (+, spin 1/2) and 18.54 eV for Ta on O (+). Where a defect costs more at a greater charge, by these energies it never takes that charge with the Fermi level in the gap. For a lower form of Ta on O (7+) there is only a rough estimate from PBEsol, by which it would pin the Fermi level later. Ta on Ga (2+) has 6 O at 1.97 Å, where Ga had 6 O at 1.98 Å.", "n-type limit: 1.44 eV, counted from the conduction-band bottom into the gap. With the Fermi level there, Ga on Ta (2−) costs nothing. This is in the growth that favours n-type doping most, with chemical potentials, counted from the elements at 0 K, of −2.40 eV for Sr, 0.00 eV for Ga, −2.41 eV for Ta and −3.89 eV for O, in equilibrium with elemental Ga, solid Sr₅Ta₄O₁₅ from the Materials Project and solid SrGa₄ from the Materials Project.", "In that growth, with the Fermi level at the conduction-band bottom, the formation energies, in the order in which the acceptors would pin it, are −2.88 eV for Ga on Ta (2−), −3.59 eV for the Ga vacancy (3−), −2.37 eV for the Sr vacancy (2−), −4.78 eV for the Ta vacancy (5−), −2.47 eV for O on Sr (4−), −1.51 eV for Sr on Ta (3−), −0.88 eV for the Ta vacancy (4−, spin 1/2), −0.46 eV for O on Ga (4−, spin 1/2), 0.01 eV for interstitial O (2−), 0.16 eV for O on Sr (3−, spin 1/2), 0.91 eV for O on Ta (5−), 1.69 eV for O on Ga (3−), 0.73 eV for Ga on Sr (−), 3.75 eV for O on Ta (4−, spin 1/2), 1.12 eV for Sr on Ga (−), 4.22 eV for Ga on O (3−), 1.65 eV for Ga on Ta (−, spin 1/2), 3.59 eV for Sr on Ta (2−, spin 1/2), 4.21 eV for O on Sr (2−, spin 1), 7.26 eV for O on Ta (3−), 4.92 eV for Ga on O (2−, spin 1/2), 2.94 eV for interstitial O (−, spin 1/2), 5.91 eV for O on Ga (2−, spin 1/2), 12.27 eV for Sr on O (4−), 10.73 eV for Ta on O (3−), 11.66 eV for Sr on O (3−, spin 1/2), 10.62 eV for O on Ta (2−, spin 1/2), 11.03 eV for Ta on O (2−, spin 1/2), 5.81 eV for Ga on O (−), 12.15 eV for Sr on O (2−), 7.35 eV for O on Sr (−, spin 1/2), 9.91 eV for O on Ga (−), 11.72 eV for Ta on O (−), 12.43 eV for Sr on O (−, spin 1/2) and 14.78 eV for O on Ta (−, spin 1). Where a defect costs more at a greater charge, by these energies it never takes that charge with the Fermi level in the gap. For a lower form of O on Sr (2−, spin 1), O on Ga (5−) and O on Ta (7−) there is only a rough estimate from PBEsol, by which each would pin the Fermi level later. Ga on Ta (2−) has 6 O at 2.00 Å, where Ta had 6 O at 1.98 Å.", "O on Sr (2+), O on Sr (+), O on Ga (3+), O on Ga (2+), O on Ta (2+) and the Ga vacancy (2−) are left out, since each doesn't hold that charge here, and takes electrons from the valence band or from distant atoms. Ga on Ta (4−) and Ga on Ta (3−) are left out, since each doesn't hold that charge here, and gives electrons to the conduction band or to distant atoms. Whether a defect holds a charge was tested only in PBEsol or r²SCAN, so a state that is left out might be held with the Fermi level between r²SCAN's band edge and HSE06's. A hole or an electron in a wide orbital that is made of a band's own states is taken to move with that band's edge from r²SCAN to HSE06. The formation energies above include that change, which is 0.76 eV for interstitial Sr (3+, spin 1/2), 3.04 eV for O on Ta (3+), 0.63 eV for Sr on O (4−) and 0.76 eV for Sr on Ta (2−, spin 1/2)."]}, "run_times": {"this_property": ["Our DFT code, HSE06 single point with band energies (10 atoms, 4×4×4 k-mesh, bands at 3 k-points): 24 s on 16 vCPUs (AMD EPYC).", "Our DFT code, r²SCAN single point with band energies (10 atoms, 6×6×6 k-mesh, bands at 4 k-points): 11 s on 4 vCPUs (AMD EPYC).", "Our DFT code, r²SCAN DFPT Γ-point phonons, permittivity and Born charges with their ground state (10 atoms, 4×4×4 k-mesh, further k-points of its own for the field's response): 21 s on 16 vCPUs (Intel Xeon).", "pydefect, finite-size charge corrections, 217 runs: 1 to 4 s each on 4 vCPUs, summing to 8.6 min.", "Its runs, timed or not, include those on the perfect crystal, and any on an element, but not those behind its hull of competing phases."]}}